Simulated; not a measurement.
{"formula": "PtS", "space_group": "P4_2/mmc", "property": "an insulator's quasiparticle gap, as photoemission measures it", "method": {"name": "G₀W₀, starting from the crystal as relaxed in r²SCAN", "program": "dft", "settings": {"start": "HSE06"}, "as_run": ["G₀W₀ from HSE06, by the DFT code, on the structure that r²SCAN relaxed in the DFT code, with the screening's full dependence on frequency and without spin–orbit coupling or phonons."], "by_quantity": ["band gap, least direct gap: G₀W₀ from HSE06"], "in_general": "One step of many-body perturbation theory corrects a starting functional's band edges for screened exchange and correlation. Excitons, phonons and spin–orbit coupling, which usually lower absorption edges, are left out. Started from r²SCAN it averaged 0.1 eV above 24 simple solids' measured gaps, and started from HSE06 0.3, scattering by 0.2. Those tests extrapolated the basis, where this calculation takes the DFT code's correction for it, and their errors needn't hold where compact d or f levels form a band edge. The DFT code calculates the quasiparticle levels. Our own scripts extrapolate them in k-points, apply the DFT code's correction for the incomplete basis, interpolate the corrections onto the crystal's denser bands, and for heavy atoms may estimate spin–orbit coupling from its effect in r²SCAN."}, "notes": ["G₀W₀ from HSE06, by the DFT code, on the structure that r²SCAN relaxed in the DFT code, with the screening's full dependence on frequency and without spin–orbit coupling or phonons."], "caution": "Some of these results are doubtful; see the notes after them.", "values": {"band_gap_by_G₀W₀_from_HSE06_in_eV": 1.78, "least_direct_gap_by_G₀W₀_from_HSE06_in_eV": 1.78, "excess_of_the_least_direct_gap_over_the_band_gap_by_G₀W₀_from_HSE06_in_eV": 0}, "structure": {"cell": {"a": 3.495, "c": 6.112}, "sites": [["Pt", "2c", 0, 0.5, 0], ["S", "2e", 0, 0, 0.25]], "relaxed_in": "r²SCAN", "starting_structure": "a measured one from the Crystallography Open Database"}, "notes_on_the_results": {"notes": ["Band gap by G₀W₀: 1.78 eV, direct, at M. Other k-points, in another valley or along a flat band, lie so near an edge in energy that whether the gap is direct is too close to tell. Taken at face value, the valence band is 0.05 eV lower at a point near k = (0.5, 0.32, 0.08) than at M, and the conduction band is 0.01 eV higher at a point near k = (0.25, 0, 0.5) than at M. Here k is in the reciprocal axes of the conventional cell.", "In HSE06, G₀W₀'s two edge states lie 1.76 eV apart. That is 0.10 eV more than HSE06's gap, so they aren't both HSE06's own band edges. With bare exact exchange in place of HSE06's exchange and correlation they would lie 8.7 eV apart, so screening takes back 7.0 eV. The quasiparticles' weights Z are 0.78 at the top and 0.78 at the bottom.", "Convergence: 128 k-points, with the screening and the empty bands cut off at 100 eV, give an unconverged 1.93 eV between the final edge states. Extrapolating the mesh, from 64 and 128 points, changes that by 0.00 eV. The DFT code's own correction for the incomplete basis, taken from two further runs on that finer mesh, one without it and one with it and with the program's own choice of bands and screening cutoff, changes those states' separation by −0.14 eV. The numerical error is about ±0.25 eV, mostly from the basis. That error's share from the basis isn't measured for this crystal, but is taken as 40% of the correction, and at least 0.25 eV.", "The compact d levels of Pt converge very slowly with the basis in GW, so where they form a band edge, the gap rests on the DFT code's correction for that basis, and may be off by a few tenths of an eV. But its accuracy isn't established for Pt, where the error may be larger. Spin–orbit coupling narrows r²SCAN's gap by 0.09 eV."], "on_the_method": {"caveats": ["The compact d levels of Pt converge very slowly with the basis in GW, so where they form a band edge, the gap rests on the DFT code's correction for that basis, and may be off by a few tenths of an eV. But its accuracy isn't established for Pt, where the error may be larger.", "The numerical error is about ±0.25 eV, mostly from the basis. That error's share from the basis isn't measured for this crystal, but is taken as 40% of the correction, and at least 0.25 eV."], "uncertainty_of_the_calculation": {"band gap": "0.25 eV"}}}, "run_times": {"this_calculation": ["G₀W₀@HSE06 quasiparticle energies with their ground state, 2 runs (4 atoms, 194 bands, 100 eV screening cutoff): 76 s (64 k-points) and 3.2 min (128 k-points) on 4 vCPUs (AMD EPYC).", "G₀W₀@HSE06 quasiparticle energies without the basis correction, with their ground state (4 atoms, 128 k-points, 194 bands, 100 eV screening cutoff): 49 s on 4 vCPUs (Intel Xeon).", "G₀W₀@HSE06 quasiparticle energies with the basis correction, with their ground state (4 atoms, 128 k-points, 135 bands, 100 eV screening cutoff): 40 s on 4 vCPUs (Intel Xeon).", "r²SCAN single point with band energies (4 atoms, 294 k-points, bands at 21 k-points): 2 s on 4 vCPUs (AMD EPYC).", "r²SCAN+SOC single point with band energies (4 atoms, 192 k-points, with a search for the band edges over many further k-points): 29 s on 4 vCPUs (AMD EPYC).", "Together these used 26 vCPU-minutes."]}}